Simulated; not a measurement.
{"formula": "Pt2ZnAl2", "space_group": "P-3m1", "property": "surface energy and work function", "of": {"face": "(1 0 -1 0)", "terminations": ["Zn, with PtAl at 1.21 Å beneath it as cut", "PtAl, with PtAl at 1.21 Å beneath it as cut"]}, "method": {"name": "r²SCAN on a slab", "program": "dft", "known_error": "In our r²SCAN tests, work functions were 0.2 eV too low on average and up to 0.7 (37 faces of 16 crystals), and five elements' mean surface energies within 21% of measurement; compounds' are untested."}, "notes": ["The surface stress is rough: in our test on one face of a metal, it went from 0.8 to 1.9 N/m with the mesh and the thickness.", "The cut breaks 13.7 Pt–Zn (2.59 Å), 13.7 Zn–Al (3.03 Å), 9.1 Pt–Al (2.59 Å) and 4.6 Al–Al (2.90 Å) bonds per nm², for the two new faces together.", "The slab's two sides differ, so its energy and stress are their means, and any pair of numbers is in the order of the terminations.", "The slab is bare and stoichiometric. A learned potential (PET-OMat) chose its cut and starting positions, from which r²SCAN relaxed it, with its middle held. A reconstruction may have been missed, and no other thickness was tried.", "The values leave out spin–orbit coupling."], "values": {"mean_surface_energy_J_per_m2": 1.43, "work_function_eV": [4.03, 4.68], "mean_tensile_surface_stress_averaged_over_directions_N_per_m": 0.9, "outer_atoms_move_out_from_slab_middle_A": [{"Zn": 0.0}, {"Pt": -0.14, "Al": -0.18}]}, "structure": {"cell": {"a": 4.198, "c": 5.225}, "sites": [["Pt", "2d", "1/3", "2/3", 0.1757], ["Zn", "1a", 0, 0, 0], ["Al", "2d", "1/3", "2/3", 0.6517]], "relaxed_in": "r²SCAN", "starting_structure": "a calculated one from the Alexandria database", "slab": {"atoms": 20, "thickness_A": 14.5, "surface_cell": {"a": 4.2, "b": 5.23, "gamma": 90.0}}}, "ground_state": {"method": "r²SCAN", "program": "dft", "energy_above_hull_meV_per_atom": 20, "magnetic_order": "none"}, "notes_on_the_results": {"notes": ["Another cut of this face gives 1.45 J/m²."]}, "run_times": {"this_property": ["The learned potential PET-OMat, first guess at the structure, which DFT may not use (5 atoms): 7 s on 4 vCPUs (AMD EPYC).", "The learned potential PET-OMat, screening and relaxations of candidate slabs, 3 runs (at most 112 atoms): from 25 s (1 face) to 2.6 min (13 faces) on 16 vCPUs, summing to 3.6 min.", "r²SCAN relaxation in a fixed cell, 4 runs (cell with vacuum): from 7 s (15 atoms, 81 k-points, 4 steps) to 1.7 min (40 atoms, 36 k-points, 6 steps) on 16 vCPUs (Intel Xeon), summing to 3.2 min.", "r²SCAN single point, 4 runs: from 39 s (10 atoms, 1,404 k-points) to 75 s (40 atoms, 78 k-points, cell with vacuum) on 16 vCPUs (Intel Xeon), summing to 3.6 min.", "r²SCAN single point, 4 runs: from 14 s (5 atoms, 13×13×13 k-mesh) to 2.0 min (5 atoms, 3,718 k-points) on 4 vCPUs (Intel Xeon), summing to 3.7 min.", "Together these used 3.0 vCPU-hours.", "These runs were for 4 cuts of its faces together."]}}